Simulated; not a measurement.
{"formula": "AuCN", "space_group": "P6mm", "property": "Mössbauer parameters", "of": {"nucleus": "197Au"}, "method": {"name": "r²SCAN+rVV10", "program": "dft", "known_error": "Those of linear gold(I) were 11 to 38% too small, and those of square-planar gold(III) up to 1.9 mm/s off, most of all where the measured one is near zero."}, "notes": ["Spin–orbit coupling is left out, which can move the gradients at and beside Au. In our tests it moved some heavy elements' by next to nothing, and Bi's in Bi₂Se₃ by over half.", "The line was fitted to shifts from −1.47 to +2.45 mm/s, so one outside that range may be further off.", "The remaining notes are on the crystal's structure and ground state.", "With spin–orbit coupling a gap in r²SCAN+rVV10 is usually too narrow, so it needn't be nearer the real one than the gap without."], "caution": "The crystal's structure or ground state is in some doubt; see the notes after the results.", "values": {"sites": {"Au": {"isomer_shift_mm_per_s": null, "quadrupole_splitting_mm_per_s": -7.06, "Vzz_1e21_V_per_m2": -66.6, "asymmetry": 0, "Vzz_axis": "along c (along its bonds to C and N)"}}}, "structure": {"cell": {"a": 3.325, "c": 5.073}, "sites": [["Au", "1a", 0, 0, 0], ["C", "1a", 0, 0, 0.3804], ["N", "1a", 0, 0, 0.6082]], "relaxed_in": "r²SCAN+rVV10", "starting_structure": "a calculated one from the Materials Project"}, "ground_state": {"method": "r²SCAN+rVV10", "program": "dft", "energy_above_hull_meV_per_atom": 396, "magnetic_order": "none"}, "notes_on_the_results": {"notes": ["The parameters are for atoms at rest. Velocities are for the γ ray of 77.3 keV. The splitting has the sign of eQVzz, for the ground level's tabulated quadrupole moment Q of +547 mb (Stone, IAEA, INDC(NDS)-0833, 2021).", "At Au the isomer shift comes out as +3.20 mm/s.", "By Löwdin's projections in the DFT code, Au's d orbitals hold 9.47 electrons, and dxy + dx²−y² − (dxz + dyz)/2 − dz² is +0.41, with z along the axis of Vzz. These counts move charge from anions to cations, so they compare only between sites with like neighbours, and to about 0.03 electron. A positive imbalance makes Vzz more positive, but uneven p orbitals, which aren't counted, often outweigh it.", "The isomer shift is against a source in Pt, from the density at the nucleus by a straight line that is fitted to the measured shifts of 12 sites. It misses those by nearly a fifth of their range, so the shift isn't given as a value.", "The remaining notes are on the crystal's structure and ground state.", "At its size, the gap in r²SCAN+rVV10 is typically 20 to 40% too narrow, by our tests, and can be under half the real one."]}, "run_times": {"this_property": ["r²SCAN+rVV10 single point with electric field gradients (3 atoms, 968 k-points): 14 s on 4 vCPUs (Intel Xeon).", "r²SCAN+rVV10 single point (3 atoms, 968 k-points): 6 s on 4 vCPUs (AMD EPYC).", "Together these used 80 vCPU-seconds."]}}